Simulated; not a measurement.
{"formula": "FeCl2", "space_group": "R-3m", "property": "relaxed structure and ground state", "method": {"name": "RPBE", "program": "dft", "in_general": "The crystal is relaxed with density functional theory in a plane-wave PAW code, using RPBE, a GGA functional, with spin. DFT starts from a learned potential's guess (PET-MAD or PET-OMat) where that lies near the starting structure, and from the starting structure too where the guess goes far. A few collinear magnetic orders are tried wherever a moment survives, and the relaxation keeps the starting symmetry unless such an order lowers it. All this is at 0 K, for perfectly ordered crystals, without zero-point energy, spin–orbit coupling, a Hubbard U or long-range dispersion forces.", "caveats": ["The ground state's runs didn't search the filling of the open d or f shell, so a state of lower energy, perhaps with a gap, may have been missed."]}, "caution": "Some of these results are doubtful; see the notes after them.", "structure": {"cell": {"a": 3.616, "c": 21.91}, "sites": [["Fe", "3a", 0, 0, 0], ["Cl", "6c", 0, 0, 0.2698]], "relaxed_in": "RPBE", "starting_structure": "a calculated one from the Materials Project", "before_relaxation": {"space_group": "R-3m", "cell": {"a": 3.526, "c": 18.275}, "sites": [["Fe", "3a", 0, 0, 0], ["Cl", "6c", 0, 0, 0.2579]]}}, "values": {"volume_Å3_per_atom": 27.56, "density_g_per_cm3": 2.55, "formation_energy_eV_per_atom": -0.721, "band_gap_eV": 0.0, "magnetic_order": "ferromagnetic", "net_spin_moment_μB_per_formula_unit": 4.0, "largest_atomic_spin_moment_μB": 3.53}, "notes_on_the_results": {"notes": ["Relaxed FeCl₂: space group R-3m, 3 atoms in the primitive cell, 27.56 Å³ per atom, 2.55 g/cm³", "Neighbours: Fe has 6 Cl at 2.51 Å [FeCl₆ octahedron]. Cl has 3 Fe at 2.51 Å. The shortest Fe–Fe distance is 3.62 Å.", "The strongest bonds, judged by their lengths, form layers, and the shortest contact between those is Cl–Cl at 4.98 Å.", "Formation energy: −0.721 eV per atom, from ferromagnetic bcc Fe (space group Im-3m) and Cl₂ molecules.", "Magnetism: undecided, since the lowest states are too close to rank with confidence. One has opposed spins and no net moment, and the results here are for another, which is ferromagnetic, with a net moment of 4.00 μB per formula unit (μ₀M = 0.564 T). The moments within atomic spheres, whose radii are about 0.4 of each atom's shortest bond and so grow with it, are Fe 3.53, Cl 0.15 μB.", "No state is clearly lower than this one, of those found from 16 collinear starts. On the structure relaxed from parallel spins, rougher runs with fewer k-points give the states these energies in meV per Fe, by the share of Fe–Fe pairs that are opposed: none at 3.62 Å, none at 6.27 Å and all at 7.60 Å, −0.1; none at 3.62 Å, none at 6.27 Å and half at 7.60 Å, −0.1; parallel, 0; 1/3 at 3.62 Å, 2/3 at 6.27 Å and 1/6 at 7.60 Å, +36. With each relaxed and with the full k-points, the best other state lies 0.1 meV per Fe lower. That is within these runs' error, and here parallel spins are shown. The list leaves out further states, from +61 up.", "The Fe ions lie on a symmetry axis with their d level partly filled. Uniform strains that split it led to no clearly lower state, but no run started from a Jahn–Teller distortion that alternates from ion to ion. So RPBE could have missed a gap that needs such a distortion, or an order of the orbitals or charges.", "Band gap (RPBE): none, so it is a metal. The density of states at the Fermi level, averaged over about 0.1 eV, is 0.87 per eV per atom. Its spin polarisation is 100%, in favour of the minority spin. It is a half-metal: the majority spin has a gap of 4.18 eV, with the Fermi level 1.23 eV above the gap's lower edge."], "on_the_method": {"caveats": ["Its layers, chains or molecules are all but unbound in this functional, so its volume probably depends on where the relaxation stopped."]}}, "run_times": {"this_calculation": ["RPBE single point, 19 runs: from 2 s (3 atoms, 196 k-points, spin-polarised) to 61 s (12 atoms, 64 k-points, spin-polarised, light settings) on 4 vCPUs, summing to 6.4 min.", "RPBE single point (12 atoms, 64 k-points, spin-polarised, light settings): 20 s on 16 vCPUs (AMD EPYC).", "RPBE relaxation, 2 runs (3 atoms, spin-polarised): 13 s (500 k-points, 5 steps) and 2.3 min (578 k-points, 14 steps) on 4 vCPUs.", "RPBE relaxation, 3 runs (spin-polarised): from 16 s (3 atoms, 3,136 k-points, 5 steps) to 60 s (6 atoms, 1,568 k-points, 8 steps) on 16 vCPUs, summing to 1.7 min.", "RPBE single point with band energies, 2 runs (3 atoms, 3,136 k-points, spin-polarised): 15 s (bands at 14 k-points) and 19 s (bands at 267 k-points) on 4 vCPUs (AMD EPYC).", "Together these used 71 vCPU-minutes."]}}